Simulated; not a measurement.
{"material": "amorphous Ta₀.₇Y₀.₃O₂.₂ on GaN", "family": "amorphous insulators on GaN and silicon carbide", "design": {"channel": "GaN", "host": "Ta", "guest": "Y", "share": 0.3, "nitrogen": 0}, "what": "one periodic stack of amorphous Ta₀.₇Y₀.₃O₂.₂ and GaN(0001), with two interfaces", "formula": "Ga120Ta21Y9H18N120O75", "method": "Quenched from the melt with the learned potential PET-MAD, and partly relaxed in r²SCAN with the channel's inner planes held. The barriers use this stack's line-up, HSE06 edges for the channel, and dielectric-dependent PBE0 edges for the vibrating glass. The channel is two mirrored halves, whose backs are capped with hydrogen and face each other across a gap.", "check_against_measurements": {"summary": "Barriers for holes were compared with 18 photoemission values from three groups, mostly of simple oxides on GaN. A change of insulator within one group's values was 0.63 eV off, against 1.03 eV for predicting no change, but among the metal oxides alone it was hardly better than predicting no change. Barriers for electrons failed the same check (1.6 eV off, no better than no change), and oxynitrides, the interface's own dipole and the other properties are unchecked.", "properties": {"barrier for holes": {"bar": "missed, with an error in a change of 0.63 eV, where 0.5 was allowed and predicting no change gives 1.03", "least_change_taken_as_resolved": "0.65 eV"}}, "failed": {"barrier for electrons": "an error in a change of 1.63 eV, against a bar of 0.50 and 1.60 for predicting no change"}}, "known_limit": "Against 12 measured cases on GaN and SiC, ten of this method's conduction edges were within about 0.8 eV, as often high as low. MgO's was about 3 eV too low, and that of an oxide of Al and Ti 1.5 eV too high. So a change in the barrier for electrons between insulators was no better than predicting none.", "caveats": ["By our own rule, a cell is partly crystallised if its cations' strongest Bragg peak is over half a perfect crystal's. Glassy ones have 0.15 to 0.4 of it, and some lie between.", "The hybrid's gaps of these glasses can miss those of real films by about 2 eV either way. Silica's is 9.9 eV against a measured 8.9 (Afanas'ev and Stesmans, 2000), and MgO's barriers on GaN are 2.3 eV for holes and 0.1 for electrons, against a measured 1.2 and 2.8 (Supardan and colleagues, 2019)."], "against_photoemission": "This very pair wasn't compared. In the check's Ta₂O₅ on GaN, the insulator's conduction edge over the channel's valence edge is 0.78 eV above one group's measured value, and the barrier for holes is 0.44 eV above one group's measured value. This design may miss by another amount.", "quench_ps": 13.8, "partly_crystallised": false, "strongest_bragg_peak_of_the_cations": 0.412, "barriers_ev": {"electrons": 1.306, "holes": 1.392}, "r2scan_gap_at_one_k_point_ev": 2.151, "largest_force_left_ev_angstrom": 0.233, "structure_from_learned_potential": {"lattice_angstrom": [[9.567, 5.524, 0.0], [-9.567, 5.524, 0.0], [0.0, 0.0, 46.463]], "sites_fractional": [["Ga", 0.9987, 0.4977, 0.6022], ["Ga", 0.1635, 0.8339, 0.6031], ["Ga", 0.9954, 0.9966, 0.6036], ["Ga", 0.1645, 0.3347, 0.6037], ["Ga", 0.3345, 0.668, 0.6017], ["Ga", 0.335, 0.1646, 0.6043], ["Ga", 0.4995, 0.4987, 0.6021], ["Ga", 0.6634, 0.8342, 0.6039], ["Ga", 0.4964, 0.9971, 0.6036], ["Ga", 0.669, 0.336, 0.6047], ["Ga", 0.8347, 0.6653, 0.6033], ["Ga", 0.8327, 0.1638, 0.6037], ["N", 0.1662, 0.6675, 0.5903], ["N", 0.3315, 0.9987, 0.5894], ["N", 0.1664, 0.166, 0.5919], ["N", 0.333, 0.4991, 0.5891], ["N", 0.4996, 0.8345, 0.5888], ["N", 0.5003, 0.3321, 0.5903], ["N", 0.6669, 0.6671, 0.591], ["N", 0.8308, 0.997, 0.5891], ["N", 0.6647, 0.1664, 0.5914], ["N", 0.8321, 0.4989, 0.5889], ["N", 0.998, 0.8326, 0.5892], ["N", 0.9982, 0.3305, 0.5895], ["Ga", 0.1666, 0.6671, 0.5479], ["Ga", 0.3332, 0.9998, 0.5478], ["Ga", 0.1667, 0.1665, 0.5487], ["Ga", 0.3332, 0.4997, 0.5475], ["Ga", 0.5005, 0.834, 0.5475], ["Ga", 0.5003, 0.3328, 0.5481], ["Ga", 0.6673, 0.6674, 0.5483], ["Ga", 0.8329, 0.9994, 0.5478], ["Ga", 0.6665, 0.1668, 0.5486], ["Ga", 0.8327, 0.4998, 0.5476], ["Ga", 0.9997, 0.8333, 0.5477], ["Ga", 0.9997, 0.3325, 0.5478], ["N", 0.0, 0.5, 0.5342], ["N", 0.1667, 0.8333, 0.5342], ["N", 0.0, 0.0, 0.5342], ["N", 0.1667, 0.3333, 0.5342], ["N", 0.3333, 0.6667, 0.5342], ["N", 0.3333, 0.1667, 0.5342], ["N", 0.5, 0.5, 0.5342], ["N", 0.6667, 0.8333, 0.5342], ["N", 0.5, 0.0, 0.5342], ["N", 0.6667, 0.3333, 0.5342], ["N", 0.8333, 0.6667, 0.5342], ["N", 0.8333, 0.1667, 0.5342], ["Ga", 0.0, 0.5, 0.4921], ["Ga", 0.1667, 0.8333, 0.4921], ["Ga", 0.0, 0.0, 0.4921], ["Ga", 0.1667, 0.3333, 0.4921], ["Ga", 0.3333, 0.6667, 0.4921], ["Ga", 0.3333, 0.1667, 0.4921], ["Ga", 0.5, 0.5, 0.4921], ["Ga", 0.6667, 0.8333, 0.4921], ["Ga", 0.5, 0.0, 0.4921], ["Ga", 0.6667, 0.3333, 0.4921], ["Ga", 0.8333, 0.6667, 0.4921], ["Ga", 0.8333, 0.1667, 0.4921], ["N", 0.1667, 0.6667, 0.4783], ["N", 0.3333, 1.0, 0.4783], ["N", 0.1667, 0.1667, 0.4783], ["N", 0.3333, 0.5, 0.4783], ["N", 0.5, 0.8333, 0.4783], ["N", 0.5, 0.3333, 0.4783], ["N", 0.6667, 0.6667, 0.4783], ["N", 0.8333, 1.0, 0.4783], ["N", 0.6667, 0.1667, 0.4783], ["N", 0.8333, 0.5, 0.4783], ["N", 0.0, 0.8333, 0.4783], ["N", 1.0, 0.3333, 0.4783], ["Ga", 0.1667, 0.6667, 0.4362], ["Ga", 0.3333, 1.0, 0.4362], ["Ga", 0.1667, 0.1667, 0.4362], ["Ga", 0.3333, 0.5, 0.4362], ["Ga", 0.5, 0.8333, 0.4362], ["Ga", 0.5, 0.3333, 0.4362], ["Ga", 0.6667, 0.6667, 0.4362], ["Ga", 0.8333, 1.0, 0.4362], ["Ga", 0.6667, 0.1667, 0.4362], ["Ga", 0.8333, 0.5, 0.4362], ["Ga", 0.0, 0.8333, 0.4362], ["Ga", 1.0, 0.3333, 0.4362], ["N", 0.0, 0.5, 0.4224], ["N", 0.1667, 0.8333, 0.4224], ["N", 0.0, 0.0, 0.4224], ["N", 0.1667, 0.3333, 0.4224], ["N", 0.3333, 0.6667, 0.4224], ["N", 0.3333, 0.1667, 0.4224], ["N", 0.5, 0.5, 0.4224], ["N", 0.6667, 0.8333, 0.4224], ["N", 0.5, 0.0, 0.4224], ["N", 0.6667, 0.3333, 0.4224], ["N", 0.8333, 0.6667, 0.4224], ["N", 0.8333, 0.1667, 0.4224], ["Ga", 0.0, 0.5, 0.3803], ["Ga", 0.1667, 0.8333, 0.3803], ["Ga", 0.0, 0.0, 0.3803], ["Ga", 0.1667, 0.3333, 0.3803], ["Ga", 0.3333, 0.6667, 0.3803], ["Ga", 0.3333, 0.1667, 0.3803], ["Ga", 0.5, 0.5, 0.3803], ["Ga", 0.6667, 0.8333, 0.3803], ["Ga", 0.5, 0.0, 0.3803], ["Ga", 0.6667, 0.3333, 0.3803], ["Ga", 0.8333, 0.6667, 0.3803], ["Ga", 0.8333, 0.1667, 0.3803], ["N", 0.1667, 0.6667, 0.3665], ["N", 0.3333, 1.0, 0.3665], ["N", 0.1667, 0.1667, 0.3665], ["N", 0.3333, 0.5, 0.3665], ["N", 0.5, 0.8333, 0.3665], ["N", 0.5, 0.3333, 0.3665], ["N", 0.6667, 0.6667, 0.3665], ["N", 0.8333, 1.0, 0.3665], ["N", 0.6667, 0.1667, 0.3665], ["N", 0.8333, 0.5, 0.3665], ["N", 0.0, 0.8333, 0.3665], ["N", 1.0, 0.3333, 0.3665], ["H", 0.3333, 1.0, 0.3445], ["H", 0.1667, 0.1667, 0.3445], ["H", 0.3333, 0.5, 0.3445], ["H", 0.5, 0.8333, 0.3445], ["H", 0.6667, 0.6667, 0.3445], ["H", 0.6667, 0.1667, 0.3445], ["H", 0.8333, 0.5, 0.3445], ["H", 0.0, 0.8333, 0.3445], ["H", 1.0, 0.3333, 0.3445], ["Ga", 0.9996, 0.5056, 0.9994], ["Ga", 0.1706, 0.8386, 0.0013], ["Ga", 0.9944, 0.0004, 0.9983], ["Ga", 0.168, 0.3413, 0.9981], ["Ga", 0.3365, 0.6679, 0.002], ["Ga", 0.3352, 0.1733, 0.0004], ["Ga", 0.4983, 0.5017, 0.0005], ["Ga", 0.6667, 0.8379, 0.9999], ["Ga", 0.4999, 0.0003, 0.0008], ["Ga", 0.6647, 0.3333, 0.9992], ["Ga", 0.831, 0.6688, 0.9973], ["Ga", 0.832, 0.167, 0.9991], ["N", 0.1673, 0.6697, 0.014], ["N", 0.3355, 0.0056, 0.0142], ["N", 0.1643, 0.17, 0.0114], ["N", 0.3319, 0.5003, 0.015], ["N", 0.5002, 0.836, 0.0145], ["N", 0.5015, 0.3348, 0.0142], ["N", 0.6683, 0.6714, 0.0134], ["N", 0.8328, 0.0036, 0.0142], ["N", 0.6661, 0.1675, 0.0137], ["N", 0.8315, 0.5021, 0.0124], ["N", 0.9997, 0.8351, 0.0125], ["N", 0.9973, 0.3363, 0.0125], ["Ga", 0.1666, 0.6668, 0.056], ["Ga", 0.3341, 0.001, 0.0561], ["Ga", 0.1659, 0.1672, 0.0548], ["Ga", 0.3331, 0.4994, 0.0562], ["Ga", 0.5007, 0.8339, 0.0562], ["Ga", 0.5007, 0.3336, 0.0559], ["Ga", 0.6674, 0.6675, 0.0553], ["Ga", 0.8333, 0.0006, 0.0557], ["Ga", 0.6671, 0.1671, 0.0556], ["Ga", 0.8331, 0.5005, 0.055], ["Ga", 0.9992, 0.8333, 0.0551], ["Ga", 0.9996, 0.3336, 0.055], ["N", 0.0, 0.5, 0.0697], ["N", 0.1667, 0.8333, 0.0697], ["N", 0.0, 0.0, 0.0697], ["N", 0.1667, 0.3333, 0.0697], ["N", 0.3333, 0.6667, 0.0697], ["N", 0.3333, 0.1667, 0.0697], ["N", 0.5, 0.5, 0.0697], ["N", 0.6667, 0.8333, 0.0697], ["N", 0.5, 0.0, 0.0697], ["N", 0.6667, 0.3333, 0.0697], ["N", 0.8333, 0.6667, 0.0697], ["N", 0.8333, 0.1667, 0.0697], ["Ga", 0.0, 0.5, 0.1118], ["Ga", 0.1667, 0.8333, 0.1118], ["Ga", 0.0, 0.0, 0.1118], ["Ga", 0.1667, 0.3333, 0.1118], ["Ga", 0.3333, 0.6667, 0.1118], ["Ga", 0.3333, 0.1667, 0.1118], ["Ga", 0.5, 0.5, 0.1118], ["Ga", 0.6667, 0.8333, 0.1118], ["Ga", 0.5, 0.0, 0.1118], ["Ga", 0.6667, 0.3333, 0.1118], ["Ga", 0.8333, 0.6667, 0.1118], ["Ga", 0.8333, 0.1667, 0.1118], ["N", 0.1667, 0.6667, 0.1256], ["N", 0.3333, 1.0, 0.1256], ["N", 0.1667, 0.1667, 0.1256], ["N", 0.3333, 0.5, 0.1256], ["N", 0.5, 0.8333, 0.1256], ["N", 0.5, 0.3333, 0.1256], ["N", 0.6667, 0.6667, 0.1256], ["N", 0.8333, 1.0, 0.1256], ["N", 0.6667, 0.1667, 0.1256], ["N", 0.8333, 0.5, 0.1256], ["N", 0.0, 0.8333, 0.1256], ["N", 1.0, 0.3333, 0.1256], ["Ga", 0.1667, 0.6667, 0.1677], ["Ga", 0.3333, 1.0, 0.1677], ["Ga", 0.1667, 0.1667, 0.1677], ["Ga", 0.3333, 0.5, 0.1677], ["Ga", 0.5, 0.8333, 0.1677], ["Ga", 0.5, 0.3333, 0.1677], ["Ga", 0.6667, 0.6667, 0.1677], ["Ga", 0.8333, 1.0, 0.1677], ["Ga", 0.6667, 0.1667, 0.1677], ["Ga", 0.8333, 0.5, 0.1677], ["Ga", 0.0, 0.8333, 0.1677], ["Ga", 1.0, 0.3333, 0.1677], ["N", 0.0, 0.5, 0.1815], ["N", 0.1667, 0.8333, 0.1815], ["N", 0.0, 0.0, 0.1815], ["N", 0.1667, 0.3333, 0.1815], ["N", 0.3333, 0.6667, 0.1815], ["N", 0.3333, 0.1667, 0.1815], ["N", 0.5, 0.5, 0.1815], ["N", 0.6667, 0.8333, 0.1815], ["N", 0.5, 0.0, 0.1815], ["N", 0.6667, 0.3333, 0.1815], ["N", 0.8333, 0.6667, 0.1815], ["N", 0.8333, 0.1667, 0.1815], ["Ga", 0.0, 0.5, 0.2236], ["Ga", 0.1667, 0.8333, 0.2236], ["Ga", 0.0, 0.0, 0.2236], ["Ga", 0.1667, 0.3333, 0.2236], ["Ga", 0.3333, 0.6667, 0.2236], ["Ga", 0.3333, 0.1667, 0.2236], ["Ga", 0.5, 0.5, 0.2236], ["Ga", 0.6667, 0.8333, 0.2236], ["Ga", 0.5, 0.0, 0.2236], ["Ga", 0.6667, 0.3333, 0.2236], ["Ga", 0.8333, 0.6667, 0.2236], ["Ga", 0.8333, 0.1667, 0.2236], ["N", 0.1667, 0.6667, 0.2374], ["N", 0.3333, 1.0, 0.2374], ["N", 0.1667, 0.1667, 0.2374], ["N", 0.3333, 0.5, 0.2374], ["N", 0.5, 0.8333, 0.2374], ["N", 0.5, 0.3333, 0.2374], ["N", 0.6667, 0.6667, 0.2374], ["N", 0.8333, 1.0, 0.2374], ["N", 0.6667, 0.1667, 0.2374], ["N", 0.8333, 0.5, 0.2374], ["N", 0.0, 0.8333, 0.2374], ["N", 1.0, 0.3333, 0.2374], ["H", 0.3333, 1.0, 0.2593], ["H", 0.1667, 0.1667, 0.2593], ["H", 0.3333, 0.5, 0.2593], ["H", 0.5, 0.8333, 0.2593], ["H", 0.6667, 0.6667, 0.2593], ["H", 0.6667, 0.1667, 0.2593], ["H", 0.8333, 0.5, 0.2593], ["H", 0.0, 0.8333, 0.2593], ["H", 1.0, 0.3333, 0.2593], ["O", 0.7546, 0.2701, 0.9022], ["O", 0.6705, 0.7722, 0.912], ["Ta", 0.5016, 0.7768, 0.7696], ["Ta", 0.3438, 0.4994, 0.6628], ["O", 0.3396, 0.7694, 0.7608], ["Ta", 0.1766, 0.5457, 0.9402], ["O", 0.4936, 0.0011, 0.9594], ["O", 0.6546, 0.9525, 0.6915], ["O", 0.0158, 0.5197, 0.7468], ["O", 0.8871, 0.8945, 0.7463], ["O", 0.1977, 0.9803, 0.9096], ["O", 0.9392, 0.1196, 0.6971], ["O", 0.0295, 0.5529, 0.9588], ["O", 0.7611, 0.5274, 0.8457], ["Y", 0.5103, 0.3314, 0.6767], ["O", 0.3476, 0.1679, 0.9597], ["O", 0.4162, 0.1272, 0.6977], ["O", 0.352, 0.8598, 0.6892], ["O", 0.1843, 0.3747, 0.6428], ["O", 0.8901, 0.863, 0.8025], ["Y", 0.305, 0.417, 0.7411], ["Ta", 0.6711, 0.1662, 0.9367], ["O", 0.2403, 0.7121, 0.9167], ["Ta", 0.8398, 0.4358, 0.7319], ["Ta", 0.3902, 0.7152, 0.8417], ["O", 0.949, 0.101, 0.9053], ["O", 0.6784, 0.0073, 0.9134], ["O", 0.9799, 0.4206, 0.8053], ["Ta", 0.7652, 0.4341, 0.8816], ["O", 0.9657, 0.6635, 0.6897], ["Ta", 0.0714, 0.0424, 0.8925], ["O", 0.6105, 0.4263, 0.8971], ["O", 0.452, 0.0772, 0.766], ["O", 0.489, 0.09, 0.9117], ["O", 0.3618, 0.6694, 0.641], ["Ta", 0.8288, 0.0045, 0.6687], ["Y", 0.1361, 0.6506, 0.7828], ["O", 0.9083, 0.3997, 0.6963], ["O", 0.9307, 0.6294, 0.7987], ["O", 0.2304, 0.2418, 0.8901], ["Y", 0.4829, 0.7997, 0.9245], ["O", 0.8385, 0.1366, 0.642], ["Ta", 0.2624, 0.4248, 0.8891], ["Ta", 0.9315, 0.0279, 0.822], ["O", 0.9618, 0.9653, 0.6428], ["O", 0.3139, 0.5241, 0.8535], ["Ta", 0.0668, 0.3187, 0.7912], ["O", 0.6449, 0.8482, 0.6433], ["Ta", 0.8577, 0.4904, 0.6677], ["O", 0.6816, 0.3313, 0.7921], ["O", 0.0412, 0.0055, 0.8537], ["O", 0.764, 0.2501, 0.7477], ["Y", 0.6672, 0.0824, 0.8658], ["Ta", 0.8116, 0.9415, 0.9308], ["Ta", 0.6209, 0.1317, 0.7806], ["O", 0.6666, 0.3037, 0.9594], ["Y", 0.2786, 0.0463, 0.7383], ["O", 0.9499, 0.9809, 0.9599], ["Ta", 0.4901, 0.8285, 0.6708], ["O", 0.1627, 0.3887, 0.9603], ["O", 0.7051, 0.4367, 0.6996], ["O", 0.3418, 0.6714, 0.9622], ["O", 0.2494, 0.7287, 0.8259], ["O", 0.6599, 0.8533, 0.9606], ["O", 0.8827, 0.1206, 0.7908], ["O", 0.8312, 0.6637, 0.9574], ["O", 0.1546, 0.8637, 0.6424], ["O", 0.4227, 0.657, 0.6907], ["O", 0.1984, 0.8678, 0.9613], ["Ta", 0.8211, 0.4493, 0.817], ["O", 0.3111, 0.2392, 0.7485], ["O", 0.5001, 0.6341, 0.7503], ["O", 0.4576, 0.9618, 0.6429], ["O", 0.5102, 0.7477, 0.8102], ["O", 0.8178, 0.595, 0.7473], ["O", 0.9149, 0.5795, 0.8985], ["O", 0.6852, 0.3673, 0.6444], ["O", 0.3494, 0.3905, 0.6936], ["O", 0.3931, 0.5554, 0.9129], ["O", 0.1058, 0.2174, 0.8187], ["O", 0.8364, 0.8377, 0.6865], ["Ta", 0.9151, 0.769, 0.7676], ["Y", 0.861, 0.0806, 0.7409], ["O", 0.8605, 0.6617, 0.6427], ["O", 0.4811, 0.8474, 0.8699], ["O", 0.4844, 0.4851, 0.643], ["O", 0.1492, 0.9522, 0.6919], ["Y", 0.6331, 0.5735, 0.9314], ["Ta", 0.3376, 0.0255, 0.9386], ["Ta", 0.9785, 0.8207, 0.6706], ["O", 0.3655, 0.1557, 0.6437], ["O", 0.1103, 0.4275, 0.9032], ["O", 0.9813, 0.488, 0.641], ["O", 0.7947, 0.0098, 0.8461], ["Ta", 0.3164, 0.9899, 0.6686], ["O", 0.068, 0.2697, 0.7522], ["O", 0.932, 0.8682, 0.9096], ["O", 0.2333, 0.4867, 0.7833], ["Y", 0.0209, 0.7416, 0.9306], ["O", 0.1044, 0.8383, 0.7613], ["O", 0.8069, 0.1486, 0.9589], ["O", 0.7875, 0.3168, 0.849], ["O", 0.5941, 0.0678, 0.8176], ["O", 0.6371, 0.9686, 0.761], ["O", 0.49, 0.4858, 0.9627]]}, "structure_after_r2scan": {"lattice_angstrom": [[9.567, 5.524, 0.0], [-9.567, 5.524, 0.0], [0.0, 0.0, 46.463]], "sites_fractional": [["Ga", 0.9998, 0.4975, 0.6035], ["Ga", 0.165, 0.8345, 0.603], ["Ga", 0.9974, 0.9977, 0.6034], ["Ga", 0.1666, 0.3353, 0.6043], ["Ga", 0.3361, 0.6679, 0.6025], ["Ga", 0.337, 0.1651, 0.6046], ["Ga", 0.501, 0.4991, 0.6027], ["Ga", 0.6652, 0.8349, 0.6039], ["Ga", 0.4977, 0.9971, 0.6037], ["Ga", 0.6712, 0.3374, 0.6055], ["Ga", 0.8364, 0.665, 0.6039], ["Ga", 0.8342, 0.1649, 0.6038], ["N", 0.1672, 0.667, 0.5909], ["N", 0.3331, 0.9992, 0.5895], ["N", 0.1687, 0.167, 0.5919], ["N", 0.3349, 0.4998, 0.5894], ["N", 0.5006, 0.8343, 0.589], ["N", 0.5025, 0.333, 0.5906], ["N", 0.6686, 0.6674, 0.5913], ["N", 0.8324, 0.9982, 0.5892], ["N", 0.6659, 0.1673, 0.5917], ["N", 0.8345, 0.4994, 0.5895], ["N", 0.9989, 0.8326, 0.5893], ["N", 0.0004, 0.3319, 0.5899], ["Ga", 0.1666, 0.6668, 0.5482], ["Ga", 0.3335, 1.0, 0.5479], ["Ga", 0.1671, 0.1669, 0.5488], ["Ga", 0.3334, 0.4998, 0.5477], ["Ga", 0.5004, 0.8339, 0.5476], ["Ga", 0.5007, 0.333, 0.5483], ["Ga", 0.6674, 0.6673, 0.5484], ["Ga", 0.8331, 0.9997, 0.5478], ["Ga", 0.6665, 0.1671, 0.5488], ["Ga", 0.8332, 0.4997, 0.548], ["Ga", 0.9996, 0.8331, 0.5478], ["Ga", 0.0001, 0.333, 0.548], ["N", 0.0, 0.5, 0.5342], ["N", 0.1667, 0.8333, 0.5342], ["N", 0.0, 0.0, 0.5342], ["N", 0.1667, 0.3333, 0.5342], ["N", 0.3333, 0.6667, 0.5342], ["N", 0.3333, 0.1667, 0.5342], ["N", 0.5, 0.5, 0.5342], ["N", 0.6667, 0.8333, 0.5342], ["N", 0.5, 0.0, 0.5342], ["N", 0.6667, 0.3333, 0.5342], ["N", 0.8333, 0.6667, 0.5342], ["N", 0.8333, 0.1667, 0.5342], ["Ga", 0.0, 0.5, 0.4921], ["Ga", 0.1667, 0.8333, 0.4921], ["Ga", 0.0, 0.0, 0.4921], ["Ga", 0.1667, 0.3333, 0.4921], ["Ga", 0.3333, 0.6667, 0.4921], ["Ga", 0.3333, 0.1667, 0.4921], ["Ga", 0.5, 0.5, 0.4921], ["Ga", 0.6667, 0.8333, 0.4921], ["Ga", 0.5, 0.0, 0.4921], ["Ga", 0.6667, 0.3333, 0.4921], ["Ga", 0.8333, 0.6667, 0.4921], ["Ga", 0.8333, 0.1667, 0.4921], ["N", 0.1667, 0.6667, 0.4783], ["N", 0.3333, 1.0, 0.4783], ["N", 0.1667, 0.1667, 0.4783], ["N", 0.3333, 0.5, 0.4783], ["N", 0.5, 0.8333, 0.4783], ["N", 0.5, 0.3333, 0.4783], ["N", 0.6667, 0.6667, 0.4783], ["N", 0.8333, 1.0, 0.4783], ["N", 0.6667, 0.1667, 0.4783], ["N", 0.8333, 0.5, 0.4783], ["N", 0.0, 0.8333, 0.4783], ["N", 1.0, 0.3333, 0.4783], ["Ga", 0.1667, 0.6667, 0.4362], ["Ga", 0.3333, 1.0, 0.4362], ["Ga", 0.1667, 0.1667, 0.4362], ["Ga", 0.3333, 0.5, 0.4362], ["Ga", 0.5, 0.8333, 0.4362], ["Ga", 0.5, 0.3333, 0.4362], ["Ga", 0.6667, 0.6667, 0.4362], ["Ga", 0.8333, 1.0, 0.4362], ["Ga", 0.6667, 0.1667, 0.4362], ["Ga", 0.8333, 0.5, 0.4362], ["Ga", 0.0, 0.8333, 0.4362], ["Ga", 1.0, 0.3333, 0.4362], ["N", 0.0, 0.5, 0.4224], ["N", 0.1667, 0.8333, 0.4224], ["N", 0.0, 0.0, 0.4224], ["N", 0.1667, 0.3333, 0.4224], ["N", 0.3333, 0.6667, 0.4224], ["N", 0.3333, 0.1667, 0.4224], ["N", 0.5, 0.5, 0.4224], ["N", 0.6667, 0.8333, 0.4224], ["N", 0.5, 0.0, 0.4224], ["N", 0.6667, 0.3333, 0.4224], ["N", 0.8333, 0.6667, 0.4224], ["N", 0.8333, 0.1667, 0.4224], ["Ga", 0.0, 0.5, 0.3803], ["Ga", 0.1667, 0.8333, 0.3803], ["Ga", 0.0, 0.0, 0.3803], ["Ga", 0.1667, 0.3333, 0.3803], ["Ga", 0.3333, 0.6667, 0.3803], ["Ga", 0.3333, 0.1667, 0.3803], ["Ga", 0.5, 0.5, 0.3803], ["Ga", 0.6667, 0.8333, 0.3803], ["Ga", 0.5, 0.0, 0.3803], ["Ga", 0.6667, 0.3333, 0.3803], ["Ga", 0.8333, 0.6667, 0.3803], ["Ga", 0.8333, 0.1667, 0.3803], ["N", 0.1667, 0.6667, 0.3665], ["N", 0.3333, 1.0, 0.3665], ["N", 0.1667, 0.1667, 0.3665], ["N", 0.3333, 0.5, 0.3665], ["N", 0.5, 0.8333, 0.3665], ["N", 0.5, 0.3333, 0.3665], ["N", 0.6667, 0.6667, 0.3665], ["N", 0.8333, 1.0, 0.3665], ["N", 0.6667, 0.1667, 0.3665], ["N", 0.8333, 0.5, 0.3665], ["N", 0.0, 0.8333, 0.3665], ["N", 1.0, 0.3333, 0.3665], ["H", 0.3333, 1.0, 0.3445], ["H", 0.1667, 0.1667, 0.3445], ["H", 0.3333, 0.5, 0.3445], ["H", 0.5, 0.8333, 0.3445], ["H", 0.6667, 0.6667, 0.3445], ["H", 0.6667, 0.1667, 0.3445], ["H", 0.8333, 0.5, 0.3445], ["H", 0.0, 0.8333, 0.3445], ["H", 1.0, 0.3333, 0.3445], ["Ga", 0.9993, 0.5025, 0.9998], ["Ga", 0.17, 0.8367, 0.0014], ["Ga", 0.9938, 0.9979, 0.9987], ["Ga", 0.1674, 0.3378, 0.999], ["Ga", 0.3352, 0.6656, 0.0017], ["Ga", 0.3351, 0.1705, 0.9999], ["Ga", 0.5006, 0.5015, 0.0002], ["Ga", 0.6671, 0.8357, 0.0001], ["Ga", 0.4994, 0.9987, 0.0014], ["Ga", 0.6646, 0.3309, 0.9988], ["Ga", 0.8327, 0.6679, 0.9982], ["Ga", 0.8324, 0.166, 0.0002], ["N", 0.1671, 0.6679, 0.014], ["N", 0.3351, 0.0038, 0.0144], ["N", 0.1645, 0.167, 0.0116], ["N", 0.3334, 0.4991, 0.0148], ["N", 0.4995, 0.8335, 0.0144], ["N", 0.5012, 0.3328, 0.0138], ["N", 0.6695, 0.6703, 0.0137], ["N", 0.8328, 0.0019, 0.0145], ["N", 0.6657, 0.1663, 0.014], ["N", 0.8312, 0.4991, 0.0126], ["N", 0.0008, 0.8345, 0.013], ["N", 0.998, 0.3349, 0.0132], ["Ga", 0.1666, 0.6666, 0.056], ["Ga", 0.3338, 0.0009, 0.0561], ["Ga", 0.166, 0.1667, 0.0549], ["Ga", 0.3335, 0.4995, 0.0561], ["Ga", 0.5004, 0.8334, 0.0561], ["Ga", 0.5006, 0.3333, 0.0556], ["Ga", 0.6674, 0.6673, 0.0554], ["Ga", 0.8332, 0.0002, 0.0559], ["Ga", 0.6669, 0.1671, 0.0558], ["Ga", 0.8327, 0.4999, 0.0551], ["Ga", 0.9994, 0.8333, 0.0553], ["Ga", 0.9997, 0.3335, 0.0554], ["N", 0.0, 0.5, 0.0697], ["N", 0.1667, 0.8333, 0.0697], ["N", 0.0, 0.0, 0.0697], ["N", 0.1667, 0.3333, 0.0697], ["N", 0.3333, 0.6667, 0.0697], ["N", 0.3333, 0.1667, 0.0697], ["N", 0.5, 0.5, 0.0697], ["N", 0.6667, 0.8333, 0.0697], ["N", 0.5, 0.0, 0.0697], ["N", 0.6667, 0.3333, 0.0697], ["N", 0.8333, 0.6667, 0.0697], ["N", 0.8333, 0.1667, 0.0697], ["Ga", 0.0, 0.5, 0.1118], ["Ga", 0.1667, 0.8333, 0.1118], ["Ga", 0.0, 0.0, 0.1118], ["Ga", 0.1667, 0.3333, 0.1118], ["Ga", 0.3333, 0.6667, 0.1118], ["Ga", 0.3333, 0.1667, 0.1118], ["Ga", 0.5, 0.5, 0.1118], ["Ga", 0.6667, 0.8333, 0.1118], ["Ga", 0.5, 0.0, 0.1118], ["Ga", 0.6667, 0.3333, 0.1118], ["Ga", 0.8333, 0.6667, 0.1118], ["Ga", 0.8333, 0.1667, 0.1118], ["N", 0.1667, 0.6667, 0.1256], ["N", 0.3333, 1.0, 0.1256], ["N", 0.1667, 0.1667, 0.1256], ["N", 0.3333, 0.5, 0.1256], ["N", 0.5, 0.8333, 0.1256], ["N", 0.5, 0.3333, 0.1256], ["N", 0.6667, 0.6667, 0.1256], ["N", 0.8333, 1.0, 0.1256], ["N", 0.6667, 0.1667, 0.1256], ["N", 0.8333, 0.5, 0.1256], ["N", 0.0, 0.8333, 0.1256], ["N", 1.0, 0.3333, 0.1256], ["Ga", 0.1667, 0.6667, 0.1677], ["Ga", 0.3333, 1.0, 0.1677], ["Ga", 0.1667, 0.1667, 0.1677], ["Ga", 0.3333, 0.5, 0.1677], ["Ga", 0.5, 0.8333, 0.1677], ["Ga", 0.5, 0.3333, 0.1677], ["Ga", 0.6667, 0.6667, 0.1677], ["Ga", 0.8333, 1.0, 0.1677], ["Ga", 0.6667, 0.1667, 0.1677], ["Ga", 0.8333, 0.5, 0.1677], ["Ga", 0.0, 0.8333, 0.1677], ["Ga", 1.0, 0.3333, 0.1677], ["N", 0.0, 0.5, 0.1815], ["N", 0.1667, 0.8333, 0.1815], ["N", 0.0, 0.0, 0.1815], ["N", 0.1667, 0.3333, 0.1815], ["N", 0.3333, 0.6667, 0.1815], ["N", 0.3333, 0.1667, 0.1815], ["N", 0.5, 0.5, 0.1815], ["N", 0.6667, 0.8333, 0.1815], ["N", 0.5, 0.0, 0.1815], ["N", 0.6667, 0.3333, 0.1815], ["N", 0.8333, 0.6667, 0.1815], ["N", 0.8333, 0.1667, 0.1815], ["Ga", 0.0, 0.5, 0.2236], ["Ga", 0.1667, 0.8333, 0.2236], ["Ga", 0.0, 0.0, 0.2236], ["Ga", 0.1667, 0.3333, 0.2236], ["Ga", 0.3333, 0.6667, 0.2236], ["Ga", 0.3333, 0.1667, 0.2236], ["Ga", 0.5, 0.5, 0.2236], ["Ga", 0.6667, 0.8333, 0.2236], ["Ga", 0.5, 0.0, 0.2236], ["Ga", 0.6667, 0.3333, 0.2236], ["Ga", 0.8333, 0.6667, 0.2236], ["Ga", 0.8333, 0.1667, 0.2236], ["N", 0.1667, 0.6667, 0.2374], ["N", 0.3333, 1.0, 0.2374], ["N", 0.1667, 0.1667, 0.2374], ["N", 0.3333, 0.5, 0.2374], ["N", 0.5, 0.8333, 0.2374], ["N", 0.5, 0.3333, 0.2374], ["N", 0.6667, 0.6667, 0.2374], ["N", 0.8333, 1.0, 0.2374], ["N", 0.6667, 0.1667, 0.2374], ["N", 0.8333, 0.5, 0.2374], ["N", 0.0, 0.8333, 0.2374], ["N", 1.0, 0.3333, 0.2374], ["H", 0.3333, 1.0, 0.2593], ["H", 0.1667, 0.1667, 0.2593], ["H", 0.3333, 0.5, 0.2593], ["H", 0.5, 0.8333, 0.2593], ["H", 0.6667, 0.6667, 0.2593], ["H", 0.6667, 0.1667, 0.2593], ["H", 0.8333, 0.5, 0.2593], ["H", 0.0, 0.8333, 0.2593], ["H", 1.0, 0.3333, 0.2593], ["O", 0.7456, 0.254, 0.9026], ["O", 0.6666, 0.7461, 0.9145], ["Ta", 0.4806, 0.7379, 0.769], ["Ta", 0.3483, 0.498, 0.6638], ["O", 0.3213, 0.739, 0.7602], ["Ta", 0.1716, 0.5299, 0.9399], ["O", 0.4927, 0.9997, 0.9605], ["O", 0.6604, 0.9521, 0.6921], ["O", 0.985, 0.4488, 0.7591], ["O", 0.8755, 0.8664, 0.7451], ["O", 0.1958, 0.973, 0.9088], ["O", 0.9397, 0.1187, 0.6969], ["O", 0.0265, 0.5387, 0.9594], ["O", 0.7661, 0.5173, 0.8468], ["Y", 0.5117, 0.3267, 0.677], ["O", 0.3456, 0.1593, 0.9594], ["O", 0.4206, 0.1235, 0.6974], ["O", 0.3583, 0.8604, 0.6901], ["O", 0.19, 0.3733, 0.6433], ["O", 0.8812, 0.8578, 0.8006], ["Y", 0.291, 0.3763, 0.7425], ["Ta", 0.6672, 0.1553, 0.9378], ["O", 0.216, 0.6944, 0.917], ["Ta", 0.8321, 0.4026, 0.7337], ["Ta", 0.3831, 0.7021, 0.8417], ["O", 0.9447, 0.0841, 0.9053], ["O", 0.6787, 0.9918, 0.915], ["O", 0.9897, 0.4263, 0.8149], ["Ta", 0.7369, 0.4081, 0.8816], ["O", 0.9651, 0.6664, 0.6904], ["Ta", 0.066, 0.0288, 0.8907], ["O", 0.5751, 0.3904, 0.8945], ["O", 0.4632, 0.0498, 0.7663], ["O", 0.4852, 0.0689, 0.9114], ["O", 0.364, 0.6675, 0.6419], ["Ta", 0.8328, 0.0071, 0.6679], ["Y", 0.1281, 0.6419, 0.7858], ["O", 0.9333, 0.4188, 0.6999], ["O", 0.9176, 0.6168, 0.7996], ["O", 0.2213, 0.226, 0.8897], ["Y", 0.4859, 0.7795, 0.9255], ["O", 0.8405, 0.142, 0.6423], ["Ta", 0.2506, 0.4086, 0.8887], ["Ta", 0.9156, 0.0188, 0.821], ["O", 0.9669, 0.969, 0.6427], ["O", 0.3025, 0.5128, 0.8537], ["Ta", 0.0416, 0.314, 0.7876], ["O", 0.6499, 0.8507, 0.6432], ["Ta", 0.8625, 0.4925, 0.6695], ["O", 0.6974, 0.3039, 0.7907], ["O", 0.0288, 0.9968, 0.8515], ["O", 0.7465, 0.2099, 0.7425], ["Y", 0.6495, 0.0616, 0.8678], ["Ta", 0.8107, 0.923, 0.9307], ["Ta", 0.6303, 0.0993, 0.7828], ["O", 0.6613, 0.3001, 0.9586], ["Y", 0.2908, 0.019, 0.7392], ["O", 0.9466, 0.9752, 0.9603], ["Ta", 0.4954, 0.8287, 0.6711], ["O", 0.161, 0.3779, 0.9611], ["O", 0.7073, 0.4142, 0.7006], ["O", 0.3364, 0.6635, 0.9619], ["O", 0.2432, 0.7216, 0.8271], ["O", 0.66, 0.8519, 0.9611], ["O", 0.8418, 0.1174, 0.7899], ["O", 0.842, 0.6652, 0.9589], ["O", 0.1571, 0.8632, 0.6424], ["O", 0.4355, 0.6594, 0.6909], ["O", 0.1966, 0.8616, 0.9614], ["Ta", 0.8201, 0.4312, 0.8179], ["O", 0.3094, 0.2058, 0.7495], ["O", 0.4824, 0.5936, 0.751], ["O", 0.4602, 0.9602, 0.6431], ["O", 0.4962, 0.7199, 0.8098], ["O", 0.8262, 0.5724, 0.7476], ["O", 0.8578, 0.55, 0.9054], ["O", 0.6891, 0.3704, 0.6453], ["O", 0.3511, 0.3866, 0.6945], ["O", 0.3708, 0.5374, 0.9141], ["O", 0.0756, 0.2058, 0.8151], ["O", 0.8419, 0.842, 0.6862], ["Ta", 0.9094, 0.7498, 0.7676], ["Y", 0.8454, 0.0507, 0.7391], ["O", 0.8629, 0.6598, 0.6434], ["O", 0.4749, 0.8248, 0.8716], ["O", 0.4884, 0.4849, 0.6438], ["O", 0.1537, 0.9472, 0.6922], ["Y", 0.652, 0.5506, 0.9312], ["Ta", 0.3334, 0.0161, 0.9381], ["Ta", 0.9829, 0.8231, 0.6702], ["O", 0.3692, 0.1554, 0.6439], ["O", 0.0979, 0.4081, 0.9034], ["O", 0.9828, 0.4856, 0.6426], ["O", 0.7833, 0.9978, 0.8465], ["Ta", 0.3206, 0.9882, 0.6684], ["O", 0.0552, 0.2374, 0.7521], ["O", 0.9321, 0.8546, 0.9093], ["O", 0.2204, 0.465, 0.7832], ["Y", 0.0237, 0.7255, 0.9297], ["O", 0.1002, 0.821, 0.7627], ["O", 0.8063, 0.1532, 0.9605], ["O", 0.7525, 0.2873, 0.8491], ["O", 0.578, 0.0345, 0.8193], ["O", 0.6262, 0.9243, 0.7617], ["O", 0.5078, 0.4955, 0.9623]]}, "definitions": "The barrier for holes is the channel's valence edge less the insulator's, and that for electrons is the insulator's conduction edge less the channel's. By our own rule, the glass's valence edge passes over one filled level for every 20 anions, which in oxides usually puts it 0.2 to 0.7 eV under the highest, and with nitrogen can put it further. Its conduction edge passes over up to as many empty levels that are spread over fewer than ten atoms.", "run_times": ["r²SCAN and HSE06 on the channel's crystal (4 atoms): 11 s on 16 vCPUs (Intel Xeon).", "melt, quench and vibrations of the glass with PET-MAD, 6 runs (96 atoms): 1,650 to 1,811 s each on 4 vCPUs (AMD EPYC).", "r²SCAN relaxation of the glass in the DFT code, 6 runs (96 atoms): 253 to 549 s each on 16 vCPUs (AMD EPYC, Intel Xeon).", "levels of the glass in the DFT code, once with HSE06 and twice with dielectric-dependent PBE0, 6 runs (96 atoms): 205 to 773 s each on 16 vCPUs (AMD EPYC, Intel Xeon).", "melt and quench of the insulator on the channel with PET-MAD, 10 runs (273 atoms): 697 to 4,162 s each on 16 vCPUs (AMD EPYC, Intel Xeon).", "r²SCAN relaxation of the stack in the DFT code, 10 runs (363 atoms): 360 to 824 s each on 16 vCPUs (AMD EPYC, Intel Xeon)."]}